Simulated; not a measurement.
{"formula": "Lu5Pt3", "space_group": "P6_3/mcm", "property": "plasma frequency and Fermi velocity", "method": {"name": "r²SCAN", "program": "The DFT code and BoltzTraP2 26.3.1", "known_error": "In our tests on 28 metals, its plasma frequencies missed the measured ones by 13% in the median and were mostly too high, most of all in the magnets Fe and FeSn, at 1.7 and 2.6 times the measured."}, "notes": ["BoltzTraP2 interpolated the bands from 360 irreducible k-points. The sums over the Fermi surface are at 300 K, without spin–orbit coupling. The plasma frequency is Drude's, unscreened. All electrons are taken to have one mean free path λ, which isn't calculated. Correlations that make electrons heavier are left out."], "structure": {"cell": {"a": 8.278, "c": 5.947}, "sites": [["Lu", "4d", "1/3", "2/3", 0], ["Lu", "6g", 0.2466, 0, 0.25], ["Pt", "6g", 0.6047, 0, 0.25]], "relaxed_in": "r²SCAN", "starting_structure": "a calculated one from the Materials Project"}, "values": {"plasma_frequency_eV": 2.84, "rms_fermi_velocity_1e5_m_per_s": 2.91, "resistivity_times_mean_free_path_1e-16_ohm_m2": 18.9, "lowest_plasma_frequency_eV": 2.48, "highest_plasma_frequency_eV": 3.44, "resistivity_times_mean_free_path_along_best_axis_1e-16_ohm_m2": 13.1, "resistivity_times_mean_free_path_along_worst_axis_1e-16_ohm_m2": 24.3}, "ground_state": {"method": "r²SCAN", "program": "dft", "energy_above_hull_meV_per_atom": 29, "magnetic_order": "none"}, "notes_on_the_results": {"notes": ["The plasma frequency is 2.48 eV in the ab plane and 3.44 along c, with a root mean square of 2.84. On their own k-mesh, these sums have 0.80 states per eV and atom at the Fermi level.", "The resistivity times λ is 24.3 × 10⁻¹⁶ Ω m² in the ab plane and 13.1 along c, with a harmonic mean of 18.9."]}, "run_times": {"this_property": ["r²SCAN single point with band energies, 7 runs (16 atoms, 175 k-points): from 12 s (bands at 35 k-points) to 57 s (bands at 320 k-points) on 16 vCPUs (AMD EPYC), summing to 4.2 min.", "BoltzTraP2, band interpolation and Boltzmann transport, 4 runs (16 atoms, 9 bands): from 4 s (35 irreducible k-points) to 5 s (144 irreducible k-points) on 4 vCPUs, summing to 17 s.", "Together these used 68 vCPU-minutes."]}}